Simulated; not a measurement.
{"formula": "Sc2S3", "space_group": "Pnma", "property": "electric field gradients and quadrupole couplings", "method": {"name": "r²SCAN", "program": "dft", "known_error": "In our tests on 74 crystals, 83 quadrupole couplings of various elements lay typically 10% from the measured ones, and within 25% four times in five, though small ones can be far off."}, "notes": ["The gradients are for atoms at rest. Vzz is the tensor's principal value of largest size. A coupling is the size of eQVzz/h, for the isotope's tabulated quadrupole moment Q (Stone, IAEA, INDC(NDS)-0833, 2021). A site's number counts its element's sites in the structure's order.", "The remaining notes are on the crystal's structure and ground state.", "The gap in r²SCAN is typically 20 to 30% too narrow, by our tests."], "caution": "The crystal's structure or ground state is in some doubt; see the notes after the results.", "structure": {"cell": {"a": 6.731, "b": 9.556, "c": 6.188}, "sites": [["Sc", "4a", 0, 0, 0], ["Sc", "4c", 0.102, 0.25, 0.4535], ["S", "4c", 0.4383, 0.25, 0.6613], ["S", "8d", 0.182, 0.5839, 0.6751]], "relaxed_in": "r²SCAN", "starting_structure": "a calculated one from the Materials Project"}, "values": {"sites": {"Sc1": {"Vzz_1e21_V_per_m2": -2.27, "asymmetry": 0.62, "Vzz_axis": "towards a neighbouring S", "isotope": "45Sc", "quadrupole_coupling_size_MHz": 12.1, "highest_NQR_line_MHz": 2.49}, "Sc2": {"Vzz_1e21_V_per_m2": -3.64, "asymmetry": 0.73, "Vzz_axis": "along a", "isotope": "45Sc", "quadrupole_coupling_size_MHz": 19.3, "highest_NQR_line_MHz": 3.91}, "S1": {"Vzz_1e21_V_per_m2": -3.44, "asymmetry": 0.61, "isotope": "33S", "quadrupole_coupling_size_MHz": 5.77, "highest_NQR_line_MHz": 3.06}, "S2": {"Vzz_1e21_V_per_m2": -3.19, "asymmetry": 0.7, "isotope": "33S", "quadrupole_coupling_size_MHz": 5.36, "highest_NQR_line_MHz": 2.89}}}, "ground_state": {"method": "r²SCAN", "program": "dft", "energy_above_hull_meV_per_atom": 93, "magnetic_order": "none"}, "notes_on_the_results": {"notes": ["The remaining notes are on the crystal's structure and ground state.", "The crystal lies 93 meV per atom above another structure of this formula, one from the Materials Project in space group Fddd."]}, "run_times": {"this_property": ["r²SCAN single point with electric field gradients (20 atoms, 96 k-points): 25 s on 4 vCPUs (Intel Xeon)."]}}